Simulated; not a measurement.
{"formula": "Sr6AgAu5", "space_group": "Cmmm", "property": "optical response and colour of a metal", "method": {"name": "r²SCAN", "program": "dft", "known_error": "In our tests on 21 metals, its reflectance near 633 nm missed the measured one by 4 percentage points in the median, but by 19 to 28 in copper, TiN and AuAl₂, and in an earlier test by 38 in VN."}, "notes": ["The spectrum is that of independent particles, without local fields or spin–orbit coupling. The free electrons' damping isn't calculated, but taken as 0.1 eV. The transitions between bands are smeared by 0.1 eV, and their lifetimes, which would smooth peaks and dips, are left out.", "A reflectance is a flat surface's at normal incidence, and the colour is that of its mirror reflection in daylight. They and ε are means over polarisations. The film is free-standing and has that mean ε, and the sunlight is AM1.5G. The sphere is far smaller than the wavelength, and a value for a range is a mean over photon energy. The dip is the lowest clear local minimum from 390 to 750 nm, and its place is only rough.", "r²SCAN puts the filled d bands of Au too high, so any transitions from them begin too low, in a true metal by some tenths of an eV.", "The lowest plasmon is taken as the first energy at which ε₁ rises through zero with an ε₂ under 2, or under 5 if that zero is sharp. The strongest peak of energy loss can lie far higher. Over 8 eV ε₁ often grazes zero, so the plasmon can be many eV wide, and another zero could have counted. Its energy hasn't been tested against measurement."], "values": {"unscreened_plasma_energy_of_free_electrons_eV": 5.46, "least_unscreened_plasma_energy_over_polarisations_eV": 5.39, "polarisation_of_plasmon_and_onset": "none, as they are those of the mean ε", "lowest_plasmon_eV": 9.86, "interband_onset_eV": null, "reflectance_percent": {"450 nm": 29, "550 nm": 40, "633 nm": 44, "650 nm": 48}, "permittivity_at_633_nm": {"ε1": -2.4, "ε2": 5.1}, "dip_in_reflectance": {"wavelength_nm": 440, "reflectance_percent": 29}, "interband_ε2": {"0.5 eV": 8.2, "0.75 eV": 4.7, "1 eV": 4.3, "1.25 eV": 4.7, "1.5 eV": 4.5, "2 eV": 4.9, "3 eV": 5.9, "5 eV": 4.4}, "plasmonic_quality_−ε1/ε2_at_633_nm": 0.46, "colour_CIELAB": {"L*": 69, "a*": -3, "b*": 11, "C*": 11}, "sunlight_absorbed_by_an_opaque_piece_percent": 38, "daylight_through_a_10_nm_film_percent": 55, "width_of_hyperbolic_range_eV": 0.0, "absorption_of_a_small_sphere_in_water_um2_per_um3": {"400 to 700 nm": 37, "700 to 1350 nm": 11}, "mean_interband_ε2_from_800_to_2500_nm": 4.8}, "structure": {"cell": {"a": 5.407, "b": 16.248, "c": 7.612}, "sites": [["Sr", "4k", 0, 0, 0.2552], ["Sr", "8n", 0, 0.3312, 0.2515], ["Ag", "2b", 0.5, 0, 0], ["Au", "2c", 0.5, 0, 0.5], ["Au", "4i", 0, 0.1616, 0], ["Au", "4j", 0, 0.1668, 0.5]], "relaxed_in": "r²SCAN", "starting_structure": "a calculated one from the Alexandria database"}, "ground_state": {"method": "r²SCAN", "program": "dft", "energy_above_hull_meV_per_atom": 59, "magnetic_order": "none"}, "notes_on_the_results": {"notes": ["The free electrons' plasma energy is 5.46 eV (5.4 along a, 5.4 along b and 5.6 along c). The mean ε₁ first rises through zero at 2.71 eV, but with an ε₂ of 4.9 that is too damped to count as a plasmon. With such a loss a zero counts only if its width is under a fifth of its energy, and this one's width is 1.30 eV. The lowest zero that is sharp, or has little loss, is the plasmon at 9.86 eV.", "Up to 8 eV, the mean ε₂ of the transitions between bands has local peaks of 6.4 at 2.3 eV, 6.5 at 3.2 eV and 5.2 at 5.2 eV. It is already over 1 at 0.3 eV, the lowest energy that is looked at, so no onset is given. A clear window, in which it stays under 1 just above the plasmon, is looked for only where the plasmon lies under 5 eV.", "Between 0.5 and 5 eV, a small sphere of it in water absorbs with its most prominent peak at 3.81 eV, where its cross-section for each volume is 68 μm² per μm³ and ε is −1.1 + 4.4i for the polarisation that absorbs most. The sphere's plasmon needs ε₁ near −3.5 and a small ε₂.", "From 3.20 eV to 3.38 eV, ε₁ is negative for one polarisation and positive for another, and that is the widest of several such stretches. But to count as hyperbolic it has to be larger in size than ε₂ in both, and no such range is 0.05 eV wide. Within that stretch it comes nearest at 3.30 eV, where ε is −0.36 + 6.1i along a, −0.28 + 6.2i along b and 0.38 + 6.7i along c."]}, "run_times": {"this_property": ["r²SCAN single point with independent-particle optics (12 atoms, 200 k-points, 100-point k-mesh for the optics, 211 bands, k·p interpolation between the k-points): 5.0 min on 4 vCPUs (Intel Xeon)."]}}